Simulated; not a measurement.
{"formula": "Ca2NH", "space_group": "Fd-3m", "property": "lattice thermal conductivity", "of": {"temperature_K": 300}, "method": {"name": "the phonons' Boltzmann equation with three-phonon, four-phonon and isotope scattering, and wave-like tunnelling between branches, on forces from r²SCAN", "program": "The DFT code, phono3py 4.13 and FourPhonon 1.3, with our own scripts for the force constants", "known_error": "In our test of r²SCAN near 300 K on 44 crystals that are bonded in three dimensions, it lay typically 13% above single crystals' measured values and 50% above polycrystals', and one in ten was off by a factor of 2. None of those was a metal or a magnet, or held hydrogen."}, "notes": ["The conductivity is a mean over directions, for the perfect lattice as it is at 0 K, whether or not that survives to this temperature.", "The force constants were fitted to the forces in 40 randomly displaced supercells, with Born charges found by perturbation theory with r²SCAN.", "The strongest bonds set the cubic forces' share, which says little of a loosely held atom.", "The carriers' medians are weighted by the heat that each mode carries, and that of the free path needn't be the product of the other two. These medians follow whichever modes still carry the heat, so more scattering can raise them.", "Branches are counted from the lowest at each wavevector.", "The phonons' mesh has 343 wavevectors, and a listed mode's share of the heat is that of all its equivalent wavevectors together. The modes nearest Γ also stand for the longer waves that the mesh misses, so their shares, and those of the lowest frequencies, depend on the mesh.", "Tunnelling between branches is in the conductivity, and is left out of the shares of the heat and of the medians.", "Hydrogen's zero-point motion is large, and its effect on the force constants is left out. In our test, r²SCAN gave LiH 1.5 times its measured conductivity, and NaH 3 times a pressed pellet's.", "Wavevectors q are in the reciprocal axes of the conventional cell.", "The remaining notes are on the crystal's structure and ground state.", "The gap in r²SCAN is typically 20 to 30% too narrow, by our tests."], "values": {"conductivity_W_per_m_K": 9.2, "isotopically_pure_conductivity_W_per_m_K": 9.4, "conductivity_in_100_nm_grains_W_per_m_K": 5.3, "frequency_below_which_heat_is_carried_in_100_nm_grains_cm-1": {"50%": 95, "90%": 254}, "percent_of_heat_by_the_lowest_three_branches_in_100_nm_grains": 73, "lattice_thermal_diffusivity_mm2_per_s": 4.7, "isochoric_heat_capacity_MJ_per_m3_K": 1.97, "heat_carriers": {"median_free_path_nm": 69, "median_speed_km_per_s": 3.8, "median_lifetime_ps": 13, "percent_of_heat_capacity_that_carries_half_the_heat": 0.87}, "frequency_below_which_heat_is_carried_cm-1": {"50%": 75, "90%": 203}, "percent_of_heat_by_frequency_cm-1": {"0 to 50": 19, "50 to 100": 50, "100 to 150": 17, "150 to 200": 4, "200 to 250": 4, "250 to 300": 3, "over 300": 3}, "percent_of_heat_by_branch": {"1": 19, "2": 34, "3": 31, "4": 1, "5": 1, "6": 2, "7 to 48": 13}, "modes_that_carry_the_most_heat": [{"branch": 3, "at": "q = (1/7, 1/7, 1/7)", "equivalent_wavevectors": 8, "frequency_cm-1": 58, "speed_km_per_s": 6.9, "lifetime_ps": 41, "percent_of_heat": 15.0}, {"branch": 1, "at": "q = (2/7, 0, 0)", "equivalent_wavevectors": 6, "frequency_cm-1": 42, "speed_km_per_s": 4.2, "lifetime_ps": 63, "percent_of_heat": 6.1}, {"branch": 2, "at": "q = (2/7, 0, 0)", "equivalent_wavevectors": 6, "frequency_cm-1": 42, "speed_km_per_s": 4.2, "lifetime_ps": 63, "percent_of_heat": 6.1}, {"branch": 2, "at": "q = (2/7, 2/7, 0)", "equivalent_wavevectors": 12, "frequency_cm-1": 60, "speed_km_per_s": 4.3, "lifetime_ps": 33, "percent_of_heat": 5.4}, {"branch": 3, "at": "q = (3/7, 1/7, 1/7)", "equivalent_wavevectors": 24, "frequency_cm-1": 100, "speed_km_per_s": 5.4, "lifetime_ps": 9.6, "percent_of_heat": 4.7}, {"branch": 2, "at": "q = (4/7, 2/7, 0)", "equivalent_wavevectors": 24, "frequency_cm-1": 90, "speed_km_per_s": 3.7, "lifetime_ps": 19, "percent_of_heat": 3.8}, {"branch": 2, "at": "q = (3/7, 1/7, 1/7)", "equivalent_wavevectors": 24, "frequency_cm-1": 64, "speed_km_per_s": 3.6, "lifetime_ps": 18, "percent_of_heat": 3.8}, {"branch": 3, "at": "q = (2/7, 2/7, 0)", "equivalent_wavevectors": 12, "frequency_cm-1": 88, "speed_km_per_s": 5.7, "lifetime_ps": 13, "percent_of_heat": 3.7}], "heat_capacity_weighted_anharmonic_linewidth_percent_of_frequency": 2.0, "cubic_forces_at_classical_thermal_displacements_percent_of_harmonic": 15, "four_phonon_percent_of_heat_carrying_phonons_scattering": 4, "tunnelling_percent_of_conductivity": 4}, "structure": {"origin_choice": 2, "cell": {"a": 10.061}, "sites": [["Ca", "32e", 0.238, 0.238, 0.238], ["N", "16c", 0, 0, 0], ["H", "16d", 0.5, 0.5, 0.5]], "relaxed_in": "r²SCAN", "starting_structure": "a measured one, of the deuterated compound, from the Crystallography Open Database"}, "ground_state": {"method": "r²SCAN", "program": "dft", "energy_above_hull_meV_per_atom": 0, "magnetic_order": "none"}, "notes_on_the_results": {"notes": ["The conductivity would be 4% higher without four-phonon scattering, and 1% lower in the relaxation-time approximation.", "Our own correction for the longest sound waves, which phono3py's mesh samples poorly, gives 17% of the conductivity.", "The grains' walls are taken to scatter every phonon. The conductivity in grains includes 0.34 W/(m K) of tunnelling, which was calculated again with the walls' scattering added to the modes' widths.", "Tunnelling isn't calculated again for the mean values without four-phonon scattering and with one isotope of each element, but is held at 0.34 W/(m K).", "By the fitted force constants, the lowest optical mode at Γ is 151 cm⁻¹, with 85% of its kinetic energy on Ca and 15% on N; and the lowest mode of the waves that double the cell, at L, is 84 cm⁻¹, moving the atoms mostly across the wavevector, with 87% of its kinetic energy on Ca and 13% on N. A mode can be low because its atoms are heavy, so these shares needn't show which atom is held most loosely.", "A separate calculation of its harmonic spectrum, by frozen waves, found no imaginary mode at its own wavevectors."]}, "run_times": {"this_property": ["Drawing of randomly displaced supercells: 2 s on 4 vCPUs (Intel Xeon).", "r²SCAN single point, 44 runs: from 10 s (48 atoms, 9 k-points) to 28 s (80 atoms, 2×2×2 k-mesh) on 16 vCPUs (AMD EPYC), summing to 13 min.", "r²SCAN DFPT permittivity and Born charges with their ground state (16 atoms, 4×4×4 k-mesh, further k-points of its own for the field's response): 12 s on 16 vCPUs (AMD EPYC).", "phono3py and FourPhonon, phonon Boltzmann transport with three-phonon scattering and randomly sampled four-phonon processes, after a fit of force constants to given forces (16 atoms, 343 three-phonon q-points): 43 s on 16 vCPUs (Intel Xeon).", "Together these used 3.8 vCPU-hours."]}}